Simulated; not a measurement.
{"material": "amorphous SiO₂/largely crystalline HfO₂ with an oxide layer of 75% Sr and 25% Eu", "family": "dipole layers between amorphous silica and largely crystalline hafnia", "design": {"dopant": "Eu", "codopant": "Sr", "share": 75}, "added_cations_1e14_per_cm2": {"Eu": 1.81, "Sr": 5.44}, "method": "Learned potentials made this structure. NEP89 quenched the two films, and PET-MAD relaxed them, and then, with every mass set to 25 u, melted the middle of the stack at 5000 K, held it at 3200 K for 4.5 ps, cooled it to 1400 K in 9 ps and then to 100 K, and relaxed it. r²SCAN in VASP at 420 eV (PAW, Γ point, dipole correction) then relaxed it for up to 12 steps, towards 0.12 eV/Å. Atoms tagged 0 stayed where the potentials put them, and those tagged 2 moved as one body. A threshold shift is the vacuum step of a blank, which is the same stack with a layer of HfO₂, less this stack's. The learned potential is poor for open 4f shells, so it melted Y in place of Eu, and only the DFT relaxation tells the two apart. There Eu is trivalent, with its 4f electrons held in the core, so their levels are left out of the gap. Our DFT code has no PAW file of Eu, Gd or Yb with 4f in the core, so VASP calculated these cells. The undoped ones are our DFT code's.", "check_against_measurements": "This method missed its check: for six elements, differences between mean shifts were 0.32 V off, where 0.25 was allowed and predicting no change gives 0.44. That supports a large change's direction, and not its size. The other quantities are unchecked. No measured shift was compared for Eu. Measured with Sr alone, in other stacks: the most negative of five caps of unknown dose (Kirsch et al., Applied Physics Letters, 2008), whose shifts were 0.25 to 0.6 V in size (Sivasubramani et al., VLSI Symposium 2007).", "limits": "There is no silicon channel, gate metal or fixed charge, and the layer was put at the interface by hand. The potentials have no explicit long-range electrostatics. PET-MAD's energies favour large dipoles more than r²SCAN's do, so it probably exaggerates differences between layers. The slab's free faces can set its gap. The melt's height is fixed by an assumed volume for each oxide, which the added thickness mostly repeats.", "note": "This is one small glass. Its step scatters from glass to glass by 0.6 to 1.2 V, depending on the layer, so only the mean of many is a prediction. A state's shares are of its weight inside VASP's PAW spheres, and another division would give other shares.", "zero_of_the_shifts": "The blank only adds HfO₂ to HfO₂, which should shift nothing, yet its vacuum step lies 0.26 ± 0.05 V from that of the stack with no layer, for an unknown cause. So the zero of these shifts is unsure by about that much, and those from the blank were mostly more negative than the measured ones.", "threshold_shift_of_all_cells_V": {"mean": -1.008, "standard_error": 0.083, "cells": 128, "mean_from_the_stack_with_no_layer": -0.743}, "r2SCAN": {"vacuum_step_hafnia_less_silica_eV": 0.409, "slab_gap_eV": 4.254, "highest_filled_state_shares": {"Si": 0.01, "O": 0.93, "Hf": 0.05, "Sr": 0.01, "Eu": 0.01}, "lowest_empty_state_shares": {"Si": 0.02, "O": 0.24, "Hf": 0.69, "Sr": 0.02, "Eu": 0.03}, "threshold_shift_V": -0.805, "largest_force_left_eV_per_angstrom": 0.098, "dopants": {"Eu": {"effective_coordination_number": 6.0, "oxygen_bond_angstrom": 2.332, "share_of_its_oxygens_on_Si": 0.85, "share_of_its_oxygens_on_Hf": 0.38}, "Sr": {"effective_coordination_number": 5.88, "oxygen_bond_angstrom": 2.54, "share_of_its_oxygens_on_Si": 0.58, "share_of_its_oxygens_on_Hf": 0.55}}, "Si_O_Si_bridges": 40, "oxygens_on_one_Si": 16, "O_O_bonds": 0}, "structure_from_the_learned_potentials": {"cell_angstrom": [10.5, 10.5, 30.0], "elements": "Si O O Si Si Si Si O O Si Si O Si O O O O O O Si O O Si O O O O Si O Si O Si O O O O O O Si O O O Si O Si O Si Si O Si O Si Si O O Si O O O O O O O Si O Si O O O O O O O O O O Hf O O O O O O Hf Hf O Hf Hf Hf Hf O Hf O O Hf Hf Hf O O O O O O Hf Hf O O O O O O O Hf O O Hf O O O O O Hf O Hf O O O O O O O Hf O Hf O Hf Hf O O O Hf O Hf Hf O O Sr O Sr Sr O Sr Eu Eu Sr O O O O O Sr", "tags": "11100111110010101000110110011010100010101011100001110010100110110111010111121121121111111211121121112122112111212211122121112212122112112111221111111111111111111", "positions_angstrom": [[2.176, 8.408, 14.807], [4.636, 5.193, 13.164], [4.959, 4.971, 10.43], [3.596, 3.694, 6.55], [5.059, 10.08, 8.37], [0.43, 6.213, 10.735], [5.006, 5.902, 11.76], [8.515, 0.558, 11.924], [8.711, 9.97, 14.386], [2.525, 7.855, 11.802], [6.963, 6.134, 8.137], [6.933, 4.547, 8.428], [9.402, 9.879, 11.106], [4.485, 0.013, 5.159], [5.735, 3.0, 13.906], [4.47, 0.942, 7.673], [4.848, 0.741, 12.004], [0.477, 1.61, 7.817], [4.698, 9.013, 7.222], [1.615, 8.083, 7.008], [4.259, 4.443, 15.61], [10.26, 5.954, 9.281], [4.222, 6.594, 6.503], [0.812, 2.442, 11.337], [7.9, 3.436, 10.861], [10.227, 4.294, 7.159], [6.672, 10.283, 8.536], [4.572, 9.87, 11.26], [5.122, 4.693, 17.981], [5.058, 1.201, 6.156], [7.728, 3.203, 17.88], [3.952, 9.093, 5.758], [9.877, 10.382, 9.638], [4.401, 7.62, 5.222], [2.312, 8.982, 5.799], [0.42, 6.954, 6.936], [9.858, 6.32, 11.908], [8.428, 6.353, 7.434], [4.46, 3.626, 9.649], [5.656, 6.439, 7.245], [0.033, 9.496, 12.162], [4.059, 3.789, 8.097], [3.792, 4.183, 17.185], [3.126, 9.36, 11.845], [7.279, 3.272, 9.39], [4.502, 2.638, 5.706], [7.608, 0.792, 7.637], [0.862, 3.185, 7.634], [8.03, 2.126, 8.509], [6.961, 7.811, 10.874], [3.859, 6.997, 11.547], [1.703, 3.486, 10.597], [9.959, 5.845, 7.675], [2.048, 3.235, 6.534], [1.446, 7.502, 10.656], [10.395, 0.1, 8.07], [6.87, 7.178, 9.388], [1.39, 3.783, 9.06], [3.802, 5.15, 5.901], [4.213, 9.901, 9.688], [2.944, 3.207, 13.776], [8.996, 0.065, 7.208], [1.418, 4.974, 11.26], [4.37, 3.829, 14.058], [0.916, 9.347, 7.809], [9.073, 0.813, 13.567], [5.768, 2.629, 9.79], [5.891, 8.95, 11.302], [6.688, 1.162, 6.321], [3.289, 3.045, 10.596], [2.917, 7.122, 7.417], [6.498, 6.574, 11.863], [3.863, 10.193, 20.703], [4.03, 2.465, 20.509], [9.813, 9.5, 19.895], [6.724, 0.249, 24.841], [8.985, 6.005, 16.167], [0.656, 8.216, 15.371], [8.654, 6.026, 23.201], [9.029, 7.828, 17.433], [6.48, 4.04, 20.155], [9.918, 3.985, 22.459], [9.335, 2.975, 15.906], [7.373, 3.07, 15.587], [8.345, 8.16, 19.337], [7.431, 6.23, 19.036], [2.805, 1.2, 19.114], [5.458, 5.893, 19.924], [0.199, 2.355, 21.356], [5.252, 5.826, 23.71], [9.155, 7.505, 21.174], [5.604, 2.315, 21.85], [7.158, 9.509, 18.459], [3.564, 9.417, 23.669], [5.955, 10.204, 19.979], [10.314, 5.901, 22.015], [7.59, 7.604, 22.494], [9.484, 2.653, 19.727], [4.861, 0.7, 18.541], [2.729, 9.835, 18.296], [6.636, 4.827, 24.684], [10.003, 4.958, 17.721], [0.356, 7.527, 22.964], [5.484, 9.868, 23.65], [3.195, 8.295, 19.54], [6.804, 8.466, 20.776], [7.398, 2.692, 22.751], [6.101, 6.169, 21.87], [9.984, 5.43, 20.11], [4.812, 7.518, 18.781], [1.976, 2.489, 22.585], [3.506, 7.662, 21.37], [2.728, 0.561, 22.413], [6.05, 7.896, 23.82], [6.068, 9.193, 15.927], [7.943, 9.297, 16.233], [3.567, 5.268, 20.046], [6.369, 0.281, 22.033], [4.61, 4.113, 22.687], [8.395, 8.543, 11.074], [3.498, 6.557, 24.212], [2.916, 4.085, 21.567], [1.462, 3.627, 20.13], [9.732, 2.086, 17.633], [8.533, 9.283, 23.112], [9.877, 0.817, 22.556], [2.378, 4.942, 17.282], [8.889, 2.413, 24.79], [8.177, 7.553, 15.107], [1.825, 5.652, 22.178], [4.444, 1.303, 23.237], [8.361, 4.416, 19.353], [3.213, 7.399, 15.5], [8.166, 0.942, 23.671], [1.547, 7.245, 19.065], [10.15, 9.324, 21.886], [8.29, 4.068, 23.885], [1.105, 1.51, 17.944], [1.493, 0.871, 20.668], [9.069, 0.356, 17.068], [2.448, 7.685, 22.968], [1.443, 9.616, 22.716], [5.768, 2.584, 18.505], [1.175, 5.286, 18.917], [7.948, 2.018, 13.824], [2.617, 9.929, 14.708], [0.529, 9.414, 17.582], [3.656, 2.658, 17.694], [1.916, 5.384, 14.834], [4.363, 0.25, 16.184], [1.872, 7.601, 13.28], [9.775, 3.8, 12.688], [6.586, 1.993, 12.074], [9.794, 7.849, 13.568], [2.066, 1.004, 12.865], [6.04, 2.008, 16.549], [6.618, 1.584, 20.076], [10.456, 1.521, 13.716], [7.288, 5.047, 15.781], [10.077, 5.65, 14.609], [5.435, 6.874, 16.221]]}, "structure_after_r2SCAN": {"cell_angstrom": [10.5, 10.5, 30.0], "elements": "Si O O Si Si Si Si O O Si Si O Si O O O O O O Si O O Si O O O O Si O Si O Si O O O O O O Si O O O Si O Si O Si Si O Si O Si Si O O Si O O O O O O O Si O Si O O O O O O O O O O Hf O O O O O O Hf Hf O Hf Hf Hf Hf O Hf O O Hf Hf Hf O O O O O O Hf Hf O O O O O O O Hf O O Hf O O O O O Hf O Hf O O O O O O O Hf O Hf O Hf Hf O O O Hf O Hf Hf O O Sr O Sr Sr O Sr Eu Eu Sr O O O O O Sr", "tags": "11100111110010101000110110011010100010101011100001110010100110110111010111121121121111111211121121112122112111212211122121112212122112112111221111111111111111111", "positions_angstrom": [[2.234, 8.215, 14.787], [4.68, 5.114, 13.179], [4.986, 4.856, 10.453], [3.596, 3.694, 6.55], [5.059, 10.08, 8.37], [0.412, 6.087, 10.737], [5.034, 5.81, 11.763], [8.57, 0.425, 11.946], [8.769, 9.732, 14.38], [2.535, 7.717, 11.784], [6.963, 6.134, 8.137], [6.933, 4.547, 8.428], [9.458, 9.783, 11.091], [4.485, 0.013, 5.159], [5.822, 2.926, 13.884], [4.47, 0.942, 7.673], [4.781, 0.653, 12.026], [0.477, 1.61, 7.817], [4.698, 9.013, 7.222], [1.615, 8.083, 7.008], [4.272, 4.241, 15.597], [10.246, 5.906, 9.274], [4.222, 6.594, 6.503], [0.799, 2.318, 11.293], [7.883, 3.391, 10.864], [10.227, 4.294, 7.159], [6.672, 10.283, 8.536], [4.558, 9.778, 11.271], [5.15, 4.39, 17.956], [5.058, 1.201, 6.156], [7.742, 2.9, 17.825], [3.952, 9.093, 5.758], [9.884, 10.352, 9.629], [4.401, 7.62, 5.222], [2.312, 8.982, 5.799], [0.42, 6.954, 6.936], [9.806, 6.157, 11.874], [8.428, 6.353, 7.434], [4.457, 3.547, 9.639], [5.656, 6.439, 7.245], [0.107, 9.373, 12.112], [4.059, 3.789, 8.097], [3.806, 3.913, 17.162], [3.117, 9.227, 11.805], [7.266, 3.262, 9.388], [4.502, 2.638, 5.706], [7.608, 0.792, 7.637], [0.862, 3.185, 7.634], [8.03, 2.126, 8.509], [6.975, 7.762, 10.876], [3.88, 6.885, 11.498], [1.694, 3.387, 10.587], [9.959, 5.845, 7.675], [2.048, 3.235, 6.534], [1.443, 7.362, 10.651], [10.395, 0.1, 8.07], [6.838, 7.175, 9.377], [1.39, 3.783, 9.06], [3.802, 5.15, 5.901], [4.241, 9.852, 9.69], [3.02, 3.076, 13.683], [8.996, 0.065, 7.208], [1.4, 4.854, 11.286], [4.429, 3.711, 14.026], [0.916, 9.347, 7.809], [9.101, 0.61, 13.605], [5.768, 2.56, 9.727], [5.918, 8.91, 11.329], [6.688, 1.162, 6.321], [3.274, 2.939, 10.549], [2.917, 7.122, 7.417], [6.518, 6.505, 11.836], [3.895, 9.825, 20.638], [4.034, 2.119, 20.451], [9.813, 9.148, 19.863], [6.719, -0.115, 24.762], [9.023, 5.742, 16.16], [0.734, 7.991, 15.388], [8.649, 5.662, 23.121], [9.069, 7.532, 17.421], [6.496, 3.718, 20.092], [9.913, 3.621, 22.38], [9.35, 2.78, 15.866], [7.382, 2.84, 15.611], [8.346, 7.823, 19.301], [7.447, 5.904, 18.987], [2.814, 0.91, 19.047], [5.462, 5.562, 19.872], [0.203, 1.996, 21.287], [5.247, 5.462, 23.631], [9.149, 7.135, 21.113], [5.597, 1.968, 21.797], [7.194, 9.194, 18.395], [3.56, 9.053, 23.589], [5.963, 9.879, 19.915], [10.305, 5.537, 21.965], [7.586, 7.24, 22.415], [9.51, 2.34, 19.646], [4.869, 0.404, 18.498], [2.743, 9.537, 18.255], [6.631, 4.463, 24.605], [10.048, 4.671, 17.683], [0.351, 7.163, 22.885], [5.479, 9.504, 23.571], [3.206, 7.993, 19.486], [6.807, 8.128, 20.706], [7.393, 2.328, 22.672], [6.107, 5.813, 21.798], [9.996, 5.066, 20.066], [4.812, 7.197, 18.734], [1.971, 2.125, 22.506], [3.499, 7.302, 21.297], [2.723, 0.197, 22.334], [6.045, 7.532, 23.741], [6.116, 8.958, 15.855], [7.964, 9.044, 16.242], [3.588, 4.906, 19.999], [6.364, -0.083, 21.954], [4.605, 3.749, 22.608], [8.424, 8.469, 11.03], [3.493, 6.193, 24.133], [2.914, 3.722, 21.503], [1.477, 3.274, 20.065], [9.777, 1.846, 17.563], [8.528, 8.919, 23.033], [9.872, 0.453, 22.476], [2.387, 4.663, 17.266], [8.884, 2.049, 24.711], [8.206, 7.307, 15.127], [1.82, 5.288, 22.099], [4.44, 0.939, 23.158], [8.365, 4.095, 19.307], [3.29, 7.221, 15.473], [8.161, 0.578, 23.592], [1.566, 6.926, 19.048], [10.146, 8.948, 21.845], [8.285, 3.704, 23.806], [1.135, 1.24, 17.868], [1.52, 0.536, 20.587], [9.082, 0.13, 17.008], [2.443, 7.32, 22.889], [1.438, 9.252, 22.637], [5.776, 2.274, 18.47], [1.193, 4.974, 18.907], [7.925, 1.735, 13.902], [2.649, 9.737, 14.632], [0.524, 9.149, 17.601], [3.671, 2.377, 17.642], [1.955, 5.207, 14.845], [4.38, -0.031, 16.147], [1.915, 7.423, 13.263], [9.78, 3.64, 12.74], [6.621, 1.834, 12.067], [9.818, 7.672, 13.574], [2.076, 0.863, 12.844], [6.026, 1.747, 16.504], [6.622, 1.258, 20.019], [10.471, 1.353, 13.736], [7.322, 4.815, 15.781], [10.118, 5.437, 14.594], [5.497, 6.626, 16.201]]}, "run_times": ["melt and quench of 2 cells with the learned potential PET-MAD, 64 runs (161 atoms): 1,931 to 5,747 s each on 4 vCPUs (AMD EPYC, Intel Xeon).", "r²SCAN relaxation in VASP, 128 runs (161 atoms): 1,063 to 5,224 s each on 16 vCPUs (AMD EPYC, Intel Xeon).", "HSE06 single point in VASP, 4 runs (161 atoms): 1,303 to 2,457 s each on 16 vCPUs (AMD EPYC, Intel Xeon)."]}